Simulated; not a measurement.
{"formula": "Ba3Ca2Si2N6", "space_group": "C2/c", "property": "point defect", "of": {"defect": "N vacancy", "site": ["N", "8f", 0.0637, 0.4535, 0.3707]}, "method": {"name": "DD-RSH-CAM supercell at one k-point, with the atoms held where r²SCAN left them after a search in PBEsol, and corrected for its size", "program": "VASP 6.6.1, with our DFT code for the band gap and the permittivities, and pydefect 0.10.1 for the correction", "known_error": "Seven anion vacancies' levels were 0.2 eV from measured ones on average."}, "notes": ["Each charge's spin was chosen at a k-point that splits degenerate levels, and in PBEsol unless another came close there, so a higher one may be the true one.", "The remaining notes are on the crystal's structure and ground state.", "The gap in r²SCAN is typically 20 to 30% too narrow, by our tests."], "caution": "Some of these results are doubtful; see the notes after them.", "values": {"host_band_gap_eV": 3.11, "stable_charges": [3, 2, 1, 0], "further_charges_may_be_stable": true, "transition_levels": [{"charges": "+3/+2", "above_valence_band_eV": 0.72, "below_conduction_band_eV": 2.39}, {"charges": "+2/+1", "above_valence_band_eV": 1.23, "below_conduction_band_eV": 1.88}, {"charges": "+1/0", "above_valence_band_eV": 2.7, "below_conduction_band_eV": 0.41}]}, "structure": {"cell": {"a": 10.06, "b": 6.833, "c": 13.288, "beta": 101.51}, "sites": [["Ba", "4e", 0, 0.0964, 0.25], ["Ba", "8f", 0.0599, 0.2373, 0.9923], ["Ca", "8f", 0.152, 0.4406, 0.7174], ["Si", "8f", 0.221, 0.3511, 0.4205], ["N", "8f", 0.0637, 0.4535, 0.3707], ["N", "8f", 0.1671, 0.1036, 0.6613], ["N", "8f", 0.2126, 0.0908, 0.4461]], "relaxed_in": "r²SCAN", "starting_structure": "a calculated one from the Materials Project"}, "ground_state": {"method": "r²SCAN", "program": "our DFT code", "energy_above_hull_meV_per_atom": 0, "magnetic_order": "none"}, "notes_on_the_results": {"notes": ["Charges from +3 to −1 were calculated, in a supercell of 78 atoms whose images lie 10.1 Å apart. There, at one mean-value k-point, away from Γ, VASP relaxed eleven defect structures with PBEsol, and then, with r²SCAN, the best at each charge that the defect held. A relaxation stops, often at its first step in the second functional, once it is predicted to gain under 4 meV more in the first or 8 meV in the second, and that gain is counted. One that runs out of steps may have up to 50 meV left. The size correction (after Kumagai and Oba) uses a static permittivity of 16.4 to 19.9 by axis. Of three sites it is on the one that is lowest at a charge of +3, by 0.16 and 0.46 eV in PBEsol. Its other charges were started only there, and on another site its levels may differ.", "VASP then ran DD-RSH-CAM on five of the defect's structures and on the perfect cell, with the atoms held. Those are the states that were stable in r²SCAN or might become so, and the hybrid hasn't tested any other charge. The valence-band top is the perfect cell's highest level, moved by r²SCAN's step from its k-point to the true top, and the gap of 3.1 eV is DD-RSH-CAM's by our DFT code. DD-RSH-CAM's share of exact exchange falls from 100% at short range to 19% at long range, which is the inverse of the crystal's electronic permittivity, and is half way between at 0.4 Å.", "A charge of −1 isn't counted, since its last carriers may belong to the host, and stay near the defect only in so small a cell. But it may be a real state of the defect.", "As the Fermi level rises through the gap, the defect's charge seems to go from +3 to +2, then +1, then 0, then −1. (+3/+2) lies 0.72 eV above the valence-band top and 2.39 eV below the conduction-band bottom. (+2/+1) lies 1.23 eV above the valence-band top and 1.88 eV below the conduction-band bottom. (+1/0) lies 2.70 eV above the valence-band top and 0.41 eV below the conduction-band bottom. (0/−1) isn't settled, and came out 3.00 eV above the valence-band top and 0.11 eV below the conduction-band bottom.", "Counting from the valence-band top, the study from r²SCAN's energies, in HSE06's gap of 2.6 eV, has (+3/+2) at 0.40 eV; (+2/+1) at 0.91 eV; (+1/0) at 2.36 eV. That puts (+3/+2) 2.24 eV, (+2/+1) 1.72 eV and (+1/0) 0.28 eV below HSE06's conduction-band bottom.", "At a charge of +3, its nearest Si (at first 1.74 Å away) moves about 0.4 Å outwards. At a charge of +2, with one unpaired electron and 49% of the atoms' spin on two N and one Si, its nearest Si (at first 1.74 Å away) moves about 0.15 Å outwards. At a charge of +1, its nearest Si (at first 1.74 Å away) moves by under 0.05 Å on average. At a charge of 0, with one unpaired electron and 46% of the atoms' spin on two Ba and one Ca, its nearest Si (at first 1.74 Å away) moves by under 0.05 Å on average. At a charge of −1, with two unpaired electrons and 62% of the atoms' spin on five Ba and three Ca, its nearest Si (at first 1.74 Å away) moves by under 0.05 Å on average."]}, "run_times": {"this_property": ["Our DFT code, r²SCAN DFPT permittivity and Born charges with their ground state (26 atoms, 36 k-points, further k-points of its own for the field's response): 27 s on 16 vCPUs (AMD EPYC).", "Our DFT code, RPA@r²SCAN dielectric matrix at one q-point with its ground state (26 atoms, 3 k-points, 1,867 empty bands, 150 eV screening cutoff): 79 s on 16 vCPUs (AMD EPYC).", "Our DFT code, DD-RSH-CAM single point (26 atoms, 30 k-points): 4.9 min on 16 vCPUs (AMD EPYC).", "Our DFT code, DD-RSH-CAM's screened stand-in single point with band energies (26 atoms, 30 k-points, bands at 2 k-points): 6.1 min on 16 vCPUs (AMD EPYC).", "Our DFT code, r²SCAN single point (26 atoms, 24 k-points): 15 s on 4 vCPUs (AMD EPYC).", "Our DFT code, HSE06 single point with band energies (26 atoms, 30 k-points, bands at 2 k-points): 3.7 min on 16 vCPUs (AMD EPYC).", "Our DFT code, r²SCAN single point with band energies (26 atoms, 42 k-points, bands at 4 k-points): 9 s on 16 vCPUs (AMD EPYC).", "Our DFT code, r²SCAN DFPT Γ-point phonons, permittivity and Born charges with their ground state (26 atoms, 36 k-points, further k-points of its own for the field's response): 2.3 min on 16 vCPUs (AMD EPYC).", "pydefect, finite-size charge corrections, 17 runs: 2 to 3 s each on 4 vCPUs, summing to 41 s.", "Its runs, timed or not, include those on the perfect crystal, and the semilocal search for the defect's structures."]}}